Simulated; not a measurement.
{"formula": "Zn2Si2SbAs3", "space_group": "C2", "property": "point defect", "of": {"defect": "Li on Zn's site"}, "method": {"name": "DD-RSH-CAM supercell at one k-point, with the atoms held where r²SCAN left them after a search in PBEsol, and corrected for its size", "program": "VASP 6.6.1, with our DFT code for the band gap and the permittivities, and pydefect 0.10.1 for the correction", "known_error": "Four deep acceptors' levels were 0.4 to 1.2 eV deeper than measured."}, "notes": ["Charges from +1 to −1 were calculated, in a supercell of 48 atoms whose images lie 10.6 Å apart. There, at one mean-value k-point, away from Γ, VASP relaxed eight defect structures with PBEsol, and then, with r²SCAN, the best at each charge that the defect held. A relaxation stops, often at its first step in the second functional, once it is predicted to gain under 4 meV more in the first or 8 meV in the second, and that gain is counted. One that runs out of steps may have up to 50 meV left. The size correction (after Kumagai and Oba) uses a static permittivity of 13.1 to 13.9 by axis.", "Only the nearest neighbours are listed, so longer bonds may be left out.", "A shallow level's depth isn't the hybrid's own, since the model takes its mass and permittivity from the study in r²SCAN."], "caution": "Some of these results are doubtful; see the notes after them.", "values": {"host_band_gap_eV": 1.4, "stable_charges": [0, -1], "transition_levels": [{"charges": "0/-1", "above_valence_band_eV": 0.02, "below_conduction_band_eV": 1.38, "kind": "shallow acceptor"}]}, "structure": {"cell": {"a": 12.498, "b": 5.71, "c": 5.738, "beta": 116.67}, "sites": [["Zn", "4c", 0.1306, 0, 0.8673], ["Si", "4c", 0.1291, 0.5255, 0.3906], ["Sb", "2a", 0, 0.2702, 0], ["As", "2b", 0, 0.755, 0.5], ["As", "4c", 0.2499, 0.2658, 0.7359]], "relaxed_in": "r²SCAN", "starting_structure": "a calculated one, made by putting other elements into a structure from the Materials Project or the Crystallography Open Database and relaxing it with the learned potential PET-OMat"}, "ground_state": {"method": "r²SCAN", "program": "our DFT code", "energy_above_hull_meV_per_atom": 32, "magnetic_order": "none"}, "notes_on_the_results": {"notes": ["VASP then ran DD-RSH-CAM on two of the defect's structures and on the perfect cell, with the atoms held. Those are the states that were stable in r²SCAN or might become so, and the hybrid hasn't tested any other charge. The valence-band top is the perfect cell's highest level, moved by r²SCAN's step from its k-point to the true top, and the gap of 1.4 eV is DD-RSH-CAM's by our DFT code. These values leave out spin–orbit coupling, which narrows the ground state's gap by 0.09 eV. DD-RSH-CAM's share of exact exchange falls from 100% at short range to 8% at long range, which is the inverse of the crystal's electronic permittivity, and is half way between at 0.4 Å.", "As the Fermi level rises through the gap, the defect's charge goes from 0 to −1. (0/−1) is shallow: no deeper state of its hole was found, and a hydrogen-like model with a calculated band mass of 0.3 free-electron masses binds it by roughly 0.022 eV. No positive state was found to be stable in the gap.", "Counting from the valence-band top, the study from r²SCAN's energies, in HSE06's gap of 1.4 eV, has (0/−1) shallow, about 0.022 eV from the valence-band top by a hydrogen-like model.", "At a charge of −1, it has 3 As at 2.44 to 2.47 Å and 1 Sb at 2.61 Å, where Zn had 3 As at 2.44 to 2.48 Å and 1 Sb at 2.60 Å.", "In DD-RSH-CAM some of the charge is in a band at a charge of 0, so that state is left out.", "These further numbers aren't settled. A state at a charge of 0 isn't counted, since some of the charge is in a band. If it is counted, then by DD-RSH-CAM's own states, at 0 and −1, (0/−1) lies 0.08 eV above the valence-band top. The energy of so spread a hole depends on the cell. At its one k-point, the perfect crystal's highest filled level lies 0.24 eV below the valence-band top, and the hole gains up to 0.15 eV by exchange with itself.", "The remaining notes are on the crystal's structure and ground state.", "Without spin–orbit coupling, a narrow gap in r²SCAN of a compound of Sb, Te, Hg or Tl can be too wide as well as too narrow."]}, "run_times": {"this_property": ["Our DFT code, r²SCAN DFPT permittivity and Born charges with their ground state (8 atoms, 128 k-points, 432-point k-mesh for the density and further k-points of its own for the field's response): 20 min on 4 vCPUs (Intel Xeon Platinum 8488C).", "Our DFT code, RPA@r²SCAN dielectric matrix at one q-point with its ground state (8 atoms, 4 k-points, 763 empty bands, 150 eV screening cutoff): 10 s on 16 vCPUs (AMD EPYC).", "Our DFT code, DD-RSH-CAM single point (8 atoms, 75 k-points): 87 s on 16 vCPUs (AMD EPYC).", "Our DFT code, DD-RSH-CAM's screened stand-in single point with band energies (8 atoms, 75 k-points, bands at 2 k-points): 78 s on 16 vCPUs (AMD EPYC).", "Our DFT code, r²SCAN single point (8 atoms, 48 k-points): 6 s on 4 vCPUs (AMD EPYC 9R45).", "Our DFT code, HSE06 single point with band energies (8 atoms, 75 k-points, bands at 2 k-points): 1.7 min on 16 vCPUs (AMD EPYC).", "Our DFT code, r²SCAN single point with band energies (8 atoms, 5×5×5 k-mesh, bands at 4 k-points): 13 s on 4 vCPUs (Intel Xeon 6975P-C).", "Our DFT code, r²SCAN DFPT Γ-point phonons, permittivity and Born charges with their ground state (8 atoms, 128 k-points, 432-point k-mesh for the density and further k-points of its own for the field's response): 4.8 min on 16 vCPUs (AMD EPYC).", "pydefect, finite-size charge corrections, 8 runs: 3 s each on 4 vCPUs, summing to 24 s.", "Its runs, timed or not, include those on the perfect crystal, and the semilocal search for the defect's structures."]}}